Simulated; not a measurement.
{"formula": "Y5RhAg4", "space_group": "P4/mmm", "property": "electric field gradients and quadrupole couplings", "method": {"name": "r²SCAN", "program": "dft", "known_error": "In our tests on 74 crystals, 83 quadrupole couplings of various elements lay typically 10% from the measured ones, and within 25% four times in five, though small ones can be far off."}, "notes": ["The gradients are for atoms at rest. Vzz is the tensor's principal value of largest size. A site's number counts its element's sites in the structure's order."], "caution": "Some of these results are doubtful; see the notes after them.", "structure": {"cell": {"a": 3.559, "c": 18.147}, "sites": [["Y", "1a", 0, 0, 0], ["Y", "2g", 0, 0, 0.2044], ["Y", "2g", 0, 0, 0.4097], ["Rh", "1d", 0.5, 0.5, 0.5], ["Ag", "2h", 0.5, 0.5, 0.1013], ["Ag", "2h", 0.5, 0.5, 0.3064]], "relaxed_in": "r²SCAN", "starting_structure": "a calculated one from the Alexandria database"}, "values": {"sites": {"Y1": {"Vzz_1e21_V_per_m2": -0.47, "asymmetry": 0.0}, "Y2": {"Vzz_1e21_V_per_m2": -1.63, "asymmetry": 0.0}, "Y3": {"Vzz_1e21_V_per_m2": 1.25, "asymmetry": 0.0}, "Rh": {"Vzz_1e21_V_per_m2": -0.81, "asymmetry": 0.0}, "Ag1": {"Vzz_1e21_V_per_m2": -0.11, "asymmetry": 0.0, "Vzz_axis": "along c"}, "Ag2": {"Vzz_1e21_V_per_m2": 0.13, "asymmetry": 0.0, "Vzz_axis": "along c"}}}, "ground_state": {"method": "r²SCAN", "program": "dft", "energy_above_hull_meV_per_atom": 8, "magnetic_order": "none"}, "notes_on_the_results": {"notes": ["At Ag1, a coarser mesh of k-points changes the gradient by 19%.", "At Ag2, a coarser mesh of k-points changes the gradient by 20%.", "By Löwdin's projections, Ag1's d orbitals hold 9.73 electrons, and dxy + dx²−y² − (dxz + dyz)/2 − dz² is 0.00, with z along the axis of Vzz; Ag2's d orbitals hold 9.74 electrons, and dxy + dx²−y² − (dxz + dyz)/2 − dz² is 0.00, with z along the axis of Vzz. These counts move charge from anions to cations, so they compare only between sites with like neighbours, and to about 0.03 electron. A positive imbalance makes Vzz more positive, but uneven p orbitals, which aren't counted, often outweigh it.", "At Y1, Y2, Y3 and Rh, a coarser mesh of k-points may change the gradient by up to a quarter, or by 0.04 × 10²¹ V/m² where it is small."]}, "run_times": {"this_property": ["r²SCAN single point with electric field gradients (10 atoms, 1,734 k-points): 13 s on 16 vCPUs (AMD EPYC).", "r²SCAN single point with electric field gradients (10 atoms, 800 k-points): 32 s on 4 vCPUs (AMD EPYC).", "r²SCAN single point (10 atoms, 392 k-points): 26 s on 4 vCPUs (AMD EPYC).", "Together these used 7.3 vCPU-minutes."]}}